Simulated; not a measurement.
{"formula": "Ba3AgTl2", "space_group": "Cmmm", "property": "relaxed structure and formation energy", "method": {"name": "r²SCAN", "program": "our DFT code", "known_error": "On alloys and other crystals with few anions or none in our tests, it missed measured formation enthalpies by 0.05 eV per atom and volumes by 1.5% on average. Its competing phases and elements may have used any of our builds. Put on one zero, their energies agreed within 0.13 meV per atom in nine of ten, but about one magnetic run in fifty ended in another state."}, "notes": ["A learned potential took the relaxation's first steps, and DFT finished it. No distortion of lower symmetry was looked for, except any that an order of spins or orbitals brings, so the crystal may be unstable against one.", "The values with spin–orbit coupling rest on a further run, with no atom moved. All the others leave it out. In our tests on six compounds, our DFT code and VASP differed by 0.01 eV per atom on average in the coupling's effect on the formation energy.", "The hull is built from a list of measured and predicted phases of these elements, in the same method. Most of those were relaxed by a learned potential and then loosely by DFT, which in a few left the potential's cell as it was.", "In our tests the cohesive energies of 22 transition metals missed by 0.4 eV per atom on average, and a compound carries its elements' errors in proportion.", "Without spin–orbit coupling, which lowers free atoms of Tl, Pb, Bi and Po, the cohesive energy is too high.", "The states at the Fermi level are averaged over about 0.1 eV.", "A label such as Ba1 counts that element's sites, in the structure's order.", "The formation energy is relative to bcc Ba, fcc Ag and hcp Tl.", "Our list of phases has no other structure of this formula, so none was compared."], "values": {"formation_energy_eV_per_atom": -0.43, "energy_above_hull_meV_per_atom": 13, "cohesive_energy_eV_per_atom": 2.62, "band_gap_eV": 0.0, "states_at_fermi_level_per_eV_per_atom": 0.5, "unenhanced_sommerfeld_coefficient_mJ_per_K2_per_mol_of_atoms": 1.18, "density_g_per_cm3": 6.97, "volume_Å3_per_atom": 36.86, "magnetic_order": "none", "formation_energy_with_spin_orbit_eV_per_atom": -0.463, "band_gap_with_spin_orbit_eV": 0.0, "states_at_fermi_level_with_spin_orbit_per_eV_per_atom": 0.5, "dimensions_of_bonding": 3, "is_polar": false, "nearest_neighbours_Å": {"Ba–Ag": 3.51, "Ba–Tl": 3.61}, "neighbours": {"Ba1": "4 Ag at 3.62 Å, 4 Tl at 3.82 Å and 6 Ba (4 at 4.07 and 2 at 4.20 Å)", "Ba2": "2 Ag at 3.51 Å, 6 Tl (2 at 3.61 and 4 at 3.64 Å) and 4 Ba (2 at 4.07 and 2 at 4.20 Å)", "Ag": "8 Ba (4 at 3.51 and 4 at 3.62 Å) [cube]", "Tl": "8 Ba (2 at 3.61, 4 at 3.64 and 2 at 3.82 Å)"}, "shortest_distances_of_other_pairs_Å": {"Tl–Tl": 3.9}, "lowest_mixture_of_other_formulas": [{"formula": "BaTl", "space_group": "Cmcm", "share_of_atoms": 0.667, "formation_energy_eV_per_atom": -0.531, "structure_is_by_analogy": true}, {"formula": "BaAg", "space_group": "Pnma", "share_of_atoms": 0.333, "formation_energy_eV_per_atom": -0.267, "structure_is_from": "the Materials Project"}], "energy_above_that_mixture_meV_per_atom": 13}, "structure": {"cell": {"a": 5.893, "b": 17.859, "c": 4.203}, "sites": [["Ba", "2a", 0, 0, 0], ["Ba", "4i", 0, 0.3427, 0], ["Ag", "2c", 0.5, 0, 0.5], ["Tl", "4j", 0, 0.1786, 0.5]], "relaxed_in": "r²SCAN", "before_relaxation": {"source": "a calculated one from the Alexandria database", "space_group": "Cmmm", "cell": {"a": 5.956, "b": 17.973, "c": 4.245}, "sites": [["Ba", "2a", 0, 0, 0], ["Ba", "4i", 0, 0.3423, 0], ["Ag", "2c", 0.5, 0, 0.5], ["Tl", "4j", 0, 0.1777, 0.5]]}}, "notes_on_the_results": {"notes": ["The relaxed crystal is itself among the listed phases, one from Alexandria.", "No lower state came from starting with parallel or opposed spins."]}, "run_times": {"relaxation_and_ground_state": ["The learned potential PET-MAD, first guess at the structure, which DFT may not use (6 atoms): 15 s on 4 vCPUs (AMD EPYC).", "Our DFT code, r²SCAN single point, 9 runs: from 5 s (6 atoms, 168 k-points, light settings) to 32 s (12 atoms, 72 k-points, spin-polarised, light settings) on 4 vCPUs (AMD EPYC), summing to 2.0 min.", "Our DFT code, r²SCAN single point (12 atoms, 72 k-points, spin-polarised, light settings): 6 s on 16 vCPUs (AMD EPYC).", "Our DFT code, r²SCAN relaxation, 2 runs (6 atoms): 6 s (200 k-points, 5 steps) and 6 s (384 k-points, 4 steps) on 16 vCPUs (AMD EPYC).", "Our DFT code, r²SCAN single point with band energies (6 atoms, 240 k-points, bands at 183 k-points): 16 s on 16 vCPUs (Intel Xeon).", "Our DFT code, r²SCAN single point with density of states (6 atoms, 105 k-points, 840-point k-mesh for the density of states): 9 s on 4 vCPUs (AMD EPYC).", "Our DFT code, r²SCAN+SOC single point with density of states (6 atoms, 105 k-points, 840-point k-mesh for the density of states): 12 s on 16 vCPUs (AMD EPYC).", "Together these used 22 vCPU-minutes."]}}